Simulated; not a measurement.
{"formula": "Na2Ag2Br5", "space_group": "Ima2", "property": "Bader charges", "method": {"name": "r²SCAN+rVV10, with Bader's analysis of the density", "program": "our DFT code", "known_error": "In our tests on over 100 crystals, our DFT code's and VASP's mean charges of an element differed by 0.01 e in the median, and by about 0.3 e at most, in perchlorates, where our DFT code's match a calculation with all the electrons."}, "notes": ["Sites are numbered by element in the order of the structure's list, and are given only where an element's atoms differ by 0.05 e or more.", "A Bader charge is not an oxidation state: in a salt it's usually smaller, and in an alloy it also counts how the atoms share the space.", "Our own script averages the atoms' charges, and gives any maximum of the density on a bond between two like atoms of a non-metal or metalloid to those atoms.", "Electrons between the atoms, as in an electride, count as an atom's unless the density has a maximum there."], "caution": "The crystal's structure or ground state is in some doubt; see the notes after the results.", "structure": {"cell": {"a": 17.629, "b": 7.57, "c": 7.563}, "sites": [["Na", "8c", 0.1076, 0.0543, 0], ["Ag", "4a", 0, 0, 0.4052], ["Ag", "4b", 0.25, 0.5988, 0.0534], ["Br", "4b", 0.25, 0.5834, 0.4005], ["Br", "8c", 0.0308, 0.7546, 0.6567], ["Br", "8c", 0.1454, 0.0962, 0.3823]], "relaxed_in": "r²SCAN+rVV10", "starting_structure": "a calculated one from the Alexandria database"}, "values": {"mean_charges_e": {"Na": 0.88, "Ag": 0.57, "Br": -0.58}, "charges_of_unlike_sites_e": {"Ag1": 0.63, "Ag2": 0.51, "Br1": -0.64, "Br2": -0.59, "Br3": -0.55}, "mean_basin_volumes_Å3": {"Na": 10.4, "Ag": 20.6, "Br": 37.9}}, "ground_state": {"method": "r²SCAN+rVV10", "program": "our DFT code", "energy_above_hull_meV_per_atom": 65, "magnetic_order": "none"}, "notes_on_the_results": {"notes": ["The remaining notes are on the crystal's structure and ground state.", "By the formula's charges, there are holes on its Ag or its anions, which r²SCAN+rVV10 may spread too far. So the real crystal may have moments or a gap, as most other salts with such holes do in our calculations."]}, "run_times": {"this_property": ["Our DFT code, r²SCAN+rVV10 single point with Bader charges (18 atoms, 200 k-points): 59 s on 16 vCPUs (Intel Xeon)."]}}